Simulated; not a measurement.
{"formula": "CsK2Sb2Br9", "space_group": "P-3m1", "property": "Bader charges", "method": {"name": "r²SCAN+rVV10, with Bader's analysis of the density", "program": "our DFT code", "known_error": "In our tests on over 100 crystals, our DFT code's and VASP's mean charges of an element differed by 0.01 e in the median, and by about 0.3 e at most, in perchlorates, where our DFT code's match a calculation with all the electrons."}, "notes": ["Sites are numbered by element in the order of the structure's list, and are given only where an element's atoms differ by 0.05 e or more.", "A Bader charge is not an oxidation state: in a salt it's usually smaller, and in an alloy it also counts how the atoms share the space.", "Our own script averages the atoms' charges, and gives any maximum of the density on a bond between two like atoms of a non-metal or metalloid to those atoms.", "The values leave out spin–orbit coupling.", "The remaining notes are on the crystal's structure and ground state.", "The gap of a halide in r²SCAN+rVV10 is typically 25 to 35% too narrow, by our tests.", "With spin–orbit coupling a gap in r²SCAN+rVV10 is usually too narrow, so it needn't be nearer the real one than the gap without."], "values": {"mean_charges_e": {"Cs": 0.87, "K": 0.9, "Sb": 1.41, "Br": -0.61}, "charges_of_unlike_sites_e": {"Br1": -0.65, "Br2": -0.59}, "mean_basin_volumes_Å3": {"Cs": 40.3, "K": 26.1, "Sb": 19.7, "Br": 40.6}}, "structure": {"cell": {"a": 7.762, "c": 9.549}, "sites": [["Cs", "1a", 0, 0, 0], ["K", "2d", "1/3", "2/3", 0.3452], ["Sb", "2d", "1/3", "2/3", 0.8076], ["Br", "3e", 0.5, 0, 0], ["Br", "6i", 0.1675, 0.8325, 0.655]], "relaxed_in": "r²SCAN+rVV10", "starting_structure": "a calculated one, made by putting other elements into a structure from the Materials Project or the Crystallography Open Database and relaxing it with the learned potential PET-OMat"}, "ground_state": {"method": "r²SCAN+rVV10", "program": "our DFT code", "energy_above_hull_meV_per_atom": 32, "magnetic_order": "none"}, "run_times": {"this_property": ["Our DFT code, r²SCAN+rVV10 single point with Bader charges (14 atoms, 100 k-points): 36 s on 4 vCPUs (Intel Xeon)."]}}